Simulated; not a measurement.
{"formula": "CrFe5", "space_group": "C2/m", "property": "orbital make-up of the electronic states", "method": {"name": "r²SCAN, with Löwdin's projections of the states", "program": "our DFT code", "known_error": "In our tests on 61 crystals, our DFT code and VASP agreed within 0.05 eV on a centre and 1 point on a share nine times in ten, but another choice of orbitals often changes a share by 10 to 60% of itself, and typically moves a centre by 0.1 eV, or by 0.3 for an early metal's d and 0.7 for a metal's p."}, "notes": ["Our DFT code projects the states on free atoms' orbitals, made orthogonal by Löwdin's method, and our own script averages over energy, so counts and shares are approximate.", "A shell's centre is the mean energy of the middle 80% of its filled states, over all its element's atoms, and its marks are the means around their 10% and 90% points. Its count includes its share of the bonds, so a formally empty shell has one too.", "Energies are from the Fermi level, and states are counted down to −12 eV, or −17 for Cr 3d. A shell may have gaps between its marks, so its centre is a mean and needn't be a level. Weight in a distant band can pull a mark far out, and the centre too.", "Densities of states are of both spins, and are converged to about 5%, except beside narrow peaks and in dips. Those at the Fermi level are averaged over about 0.1 eV, so beside a steep edge they take in its tail.", "The rest of the states lies in shells that aren't named, such as most elements' outer s, or in no orbital, as between the atoms. Most metals' empty p shells aren't projected on, so their neighbours' counts and shares take in part of that weight.", "The remaining notes are on the crystal's structure and ground state.", "r²SCAN puts the magnetic metals Cr, Fe and Co too low in energy beside many of their compounds, so one that has been made can seem unstable, most of all where that element is among its competing phases.", "r²SCAN can give a metal moments that are too large, or that the real one lacks, and can choose the wrong order."], "values": {"filled_shells": {"Cr 3d": {"electrons_per_atom": 5.1, "centre_eV": -3.02, "lower_mark_eV": -4.6, "upper_mark_eV": -1.0}, "Fe 3d": {"electrons_per_atom": 6.7, "centre_eV": -2.78, "lower_mark_eV": -4.8, "upper_mark_eV": -1.0}}, "states_at_the_fermi_level_per_eV_per_atom": 0.55, "mean_states_per_eV_per_atom_in_ranges_from_the_fermi_level": {"−1.5 to 0 eV": 0.91, "−0.3 to 0 eV": 0.43, "0 to 0.3 eV": 0.69, "0 to 1.5 eV": 0.96}, "shares_at_the_fermi_level_percent": {"Fe 3d": 63, "Cr 3d": 21, "the rest": 16}, "states_at_the_fermi_level_per_eV_per_atom_of_its_element": {"Cr 3d": 0.7, "Fe 3d": 0.41}}, "structure": {"cell": {"a": 9.052, "b": 2.899, "c": 5.717, "beta": 108.61}, "sites": [["Cr", "2a", 0, 0, 0], ["Fe", "2c", 0, 0, 0.5], ["Fe", "4i", 0.3311, 0, 0.1689], ["Fe", "4i", 0.3335, 0, 0.6628]], "relaxed_in": "r²SCAN", "starting_structure": "a calculated one from the Alexandria database"}, "ground_state": {"method": "r²SCAN", "program": "our DFT code", "energy_above_hull_meV_per_atom": 51, "magnetic_order": "ferrimagnetic"}, "notes_on_the_results": {"notes": ["Within 1.5 eV of the Fermi level the density of states, per eV and atom and averaged over about 0.1 eV, is highest (1.44) at the lower end of that range. Within 1.5 eV of the Fermi level it is lowest (0.38) at −0.25 eV.", "The remaining notes are on the crystal's structure and ground state.", "The crystal's relaxation began in space group Cm with 6 atoms in the primitive cell, and ended within 0.03 Å of the higher symmetry of space group C2/m."]}, "run_times": {"this_property": ["Our DFT code, r²SCAN single point with density of states (6 atoms, 1,183 k-points, 6,912-point k-mesh for the density of states, spin-polarised): 81 s on 16 vCPUs (AMD EPYC)."]}}